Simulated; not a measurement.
{"formula": "GeO2", "space_group": "Pna2_1", "property": "large polarons", "method": {"name": "r²SCAN, by Fröhlich's model and Feynman's solution of it, from the band masses, the Born charges and the vibrations at Γ", "program": "dft", "known_error": "In our tests on six simple semiconductors and halides, the electrons' coupling lay within 20% of the value that follows from measurements in five (listed by Devreese, arXiv:cond-mat/0004497) and was half of it in CuCl (whose measured phonon we took from memory), and holes, edges of d or f bands and compounds of Pb, Bi or Po weren't tested."}, "notes": ["Masses are in electron masses, at the polar phonons' energy from each band edge, and α is the Fröhlich coupling. The model leaves out short-range forces, which can trap a carrier whatever its α.", "Here k is in the reciprocal vectors of the cell that is given.", "The remaining notes are on the crystal's structure and ground state.", "The gap in r²SCAN is typically 20 to 30% too narrow, by our tests."], "structure": {"cell": {"a": 5.147, "b": 7.116, "c": 5.051}, "sites": [["Ge", "4a", 0.0668, 0.1247, 0], ["O", "4a", 0.0287, 0.08, 0.3379], ["O", "4a", 0.1111, 0.674, 0.4196]], "relaxed_in": "r²SCAN", "starting_structure": "a calculated one from the Alexandria database"}, "values": {"electron_frohlich_coupling": 1.76, "electron_polaron_binding_meV": 124, "electron_polaron_mass_m_e": 0.66, "hole_frohlich_coupling": 6.48, "hole_polaron_binding_meV": null, "hole_polaron_mass_m_e": null, "mean_longitudinal_polar_phonon_meV": 69}, "ground_state": {"method": "r²SCAN", "program": "dft", "energy_above_hull_meV_per_atom": 73, "magnetic_order": "none"}, "notes_on_the_results": {"notes": ["ε∞ is 2.69 and ε₀ is 5.08, and 1/ε∞ − 1/ε₀, as a mean over directions, is 0.175. The longitudinal polar modes that screen most lie between 37 and 119 meV. One mean stands for them only roughly.", "Electrons, at Γ: the conductivity mass is 0.48, and α uses ⟨√m⟩² = 0.48. Summed over the polar modes, α is 1.76, and with a mean phonon of 69 meV the length √(ħ/2mω) is 10.8 Å. The polaron is bound by 124 meV, and its mass is 0.66.", "Holes, at the zone-boundary point k = (0, 0.5, 0.5): the conductivity mass is 5.5, and α uses ⟨√m⟩² = 6.3, over 2 bands. Summed over the polar modes, α is 6.48, and with a mean phonon of 69 meV the length √(ħ/2mω) is 3.0 Å. The polaron is bound by 505 meV, and its mass is 100. With the band's anisotropy, the coupling is taken to add to the polaron's mass as α = 7.35 would in a round band. The bands' mixing, which is left out, would make the polaron heavier. By direction and band, the masses run from about 2.1 to 16 or more, so one mass stands for them only roughly. The polaron's binding and mass count as no value, since so strongly coupled a carrier may well trap itself and hop, which a large polaron's model doesn't describe.", "The remaining notes are on the crystal's structure and ground state.", "The crystal lies 73 meV per atom above another structure of this formula, one from the Materials Project in space group P4_2/mnm."]}, "run_times": {"this_property": ["r²SCAN DFPT Γ-point phonons, permittivity and Born charges with their ground state (12 atoms, 72 k-points, further k-points of its own for the field's response): 45 s on 16 vCPUs (Intel Xeon).", "r²SCAN single point with band energies, 5 runs (12 atoms, 72 k-points): from 11 s (bands at 12 k-points) to 26 s (bands at 56 k-points) on 4 vCPUs (Intel Xeon), summing to 96 s.", "Together these used 18 vCPU-minutes."]}}